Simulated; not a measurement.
{"formula": "TlSc(SeO4)2", "space_group": "C2/m", "property": "Bader charges", "method": {"name": "r²SCAN, with Bader's analysis of the density", "program": "our DFT code", "known_error": "In our tests on over 100 crystals, our DFT code's and VASP's mean charges of an element differed by 0.01 e in the median, and by about 0.3 e at most, in perchlorates, where our DFT code's match a calculation with all the electrons."}, "notes": ["Sites are numbered by element in the order of the structure's list, and are given only where an element's atoms differ by 0.05 e or more.", "A Bader charge is not an oxidation state: in a salt it's usually smaller, and in an alloy it also counts how the atoms share the space.", "Our own script averages the atoms' charges, and gives any maximum of the density on a bond between two like atoms of a non-metal or metalloid to those atoms.", "The values leave out spin–orbit coupling.", "The remaining notes are on the crystal's structure and ground state.", "The gap in r²SCAN is typically 20 to 30% too narrow, by our tests."], "structure": {"cell": {"a": 8.709, "b": 5.572, "c": 8.301, "beta": 94.68}, "sites": [["Tl", "2a", 0, 0, 0], ["Sc", "2c", 0, 0, 0.5], ["Se", "4i", 0.3717, 0, 0.7049], ["O", "4i", 0.2346, 0, 0.5566], ["O", "4i", 0.3119, 0, 0.8841], ["O", "8j", 0.0195, 0.2607, 0.3188]], "relaxed_in": "r²SCAN", "starting_structure": "a calculated one from the Alexandria database"}, "values": {"mean_charges_e": {"Tl": 0.89, "Sc": 2.21, "Se": 3.02, "O": -1.14}, "charges_of_unlike_sites_e": {"O1": -1.16, "O2": -1.08, "O3": -1.17}, "mean_basin_volumes_Å3": {"Tl": 31.1, "Sc": 8.4, "Se": 8.4, "O": 17.0}}, "ground_state": {"method": "r²SCAN", "program": "our DFT code", "energy_above_hull_meV_per_atom": 0, "magnetic_order": "none"}, "repeats": [{"of": "Bader's analysis", "report": ["The program critic2 divided VASP's r²SCAN density of our DFT code's structure among the atoms by Bader's method.", "Bader charges, in e, as each element's mean: Tl +0.89, Sc +2.20, Se +2.91 and O −1.11.", "Where an element's atoms differ, their charges by site are: O1 −1.13, O2 −1.05 and O3 −1.14."]}], "notes_on_the_results": {"notes": ["The basins leave out 4% of the cell, where the density is under 0.001 electrons per bohr³."]}, "run_times": {"this_property": ["Our DFT code, r²SCAN single point with Bader charges (12 atoms, 196 k-points): 18 s on 4 vCPUs (Intel Xeon)."]}}